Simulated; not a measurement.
{"material": "amorphous Ta₅₀Bi₄₅Ge₅ oxide", "nominal_atomic_percent": {"Bi": 14.88, "Ge": 1.65, "O": 66.94, "Ta": 16.53}, "how_its_cells_were_made": "The learned potential PET-MAD-S 1.6 cooled 6 melts of about 102 atoms (starting temperature 4000 to 4400 K) at 88 to 98 K/ps, with its pressure corrected to DFT's, to 45% of their starting temperature, and then to 300 K in a few ps. VASP, in r²SCAN+rVV10 without spin, then relaxed each glass's atoms and volume at 0 K. Springs kept the hot anions from pairing. So fast a quench leaves more disorder than a real glass has, and the composition may really crystallise or unmix.", "cell": "Number 1 of 6. One cell's values scatter about the glass's.", "atoms_in_the_cell": {"Bi": 15, "Ge": 2, "O": 69, "Ta": 17}, "structure": {"method": "A learned potential's quench, last relaxed in r²SCAN+rVV10 by our DFT code.", "cubic_cell_side_angstrom": 11.494, "positions_angstrom": {"Bi": [[10.67, 10.13, 4.66], [4.55, 0.71, 4.73], [9.1, 0.45, 2.19], [11.1, 2.8, 4.01], [4.39, 9.83, 8.53], [2.92, 5.52, 8.53], [8.92, 6.06, 5.76], [4.86, 3.14, 1.56], [8.39, 8.2, 2.01], [7.91, 7.52, 9.45], [6.65, 3.51, 4.98], [11.05, 6.39, 0.52], [2.14, 2.04, 7.36], [3.35, 6.72, 2.38], [7.1, 11.38, 10.62]], "Ge": [[5.64, 8.42, 0.24], [5.15, 9.11, 3.29]], "O": [[8.32, 1.69, 0.09], [9.32, 10.0, 3.14], [10.16, 7.63, 4.61], [1.99, 2.8, 4.71], [9.4, 6.98, 7.72], [3.67, 6.88, 6.9], [5.73, 9.7, 1.5], [5.7, 3.14, 7.25], [2.6, 0.99, 9.23], [4.61, 2.91, 4.52], [5.69, 8.52, 7.27], [3.46, 9.93, 11.39], [1.77, 7.18, 0.74], [5.91, 9.34, 10.22], [0.37, 2.44, 10.9], [9.16, 6.08, 1.53], [9.83, 10.85, 9.75], [10.44, 8.38, 1.17], [6.94, 3.15, 2.87], [0.23, 5.97, 2.6], [6.5, 1.37, 5.39], [10.49, 0.59, 7.07], [1.76, 3.48, 9.14], [8.5, 9.99, 0.55], [11.18, 3.15, 7.52], [7.35, 4.26, 0.58], [7.96, 5.42, 3.79], [6.86, 2.84, 9.53], [8.22, 3.84, 7.27], [7.9, 9.65, 8.03], [0.81, 9.64, 11.06], [5.48, 0.55, 0.33], [1.04, 7.59, 9.67], [2.58, 9.68, 6.75], [8.02, 0.99, 7.68], [10.72, 11.43, 0.95], [10.71, 0.7, 3.7], [4.89, 5.09, 9.13], [10.86, 9.29, 7.71], [7.83, 5.24, 9.61], [9.94, 8.02, 10.04], [1.27, 8.32, 4.39], [3.38, 3.22, 11.41], [3.73, 10.13, 2.87], [3.46, 8.04, 9.39], [11.31, 5.48, 8.96], [2.13, 5.89, 4.7], [5.79, 10.93, 6.71], [6.23, 10.07, 4.3], [5.56, 0.46, 9.08], [3.55, 4.56, 2.7], [9.57, 2.58, 9.23], [3.03, 4.12, 6.79], [10.9, 5.12, 5.23], [9.41, 2.61, 5.29], [0.91, 7.22, 6.86], [4.07, 1.25, 6.85], [4.92, 5.42, 4.97], [7.07, 7.82, 5.33], [4.17, 7.45, 0.36], [7.14, 7.5, 0.21], [10.03, 4.26, 10.95], [5.46, 7.46, 2.76], [9.74, 3.26, 2.37], [8.84, 10.26, 5.87], [2.46, 0.67, 0.63], [4.23, 1.28, 2.48], [4.18, 8.24, 4.84], [6.53, 5.89, 7.09]], "Ta": [[5.4, 6.94, 5.95], [9.44, 2.36, 7.16], [2.43, 8.12, 5.9], [4.05, 11.22, 1.24], [6.06, 1.27, 7.49], [11.23, 3.65, 9.45], [10.47, 9.94, 11.38], [7.02, 9.6, 6.15], [6.51, 4.46, 8.45], [2.36, 8.4, 10.91], [2.18, 1.96, 10.77], [0.25, 6.54, 4.32], [11.17, 7.4, 8.39], [9.6, 10.63, 7.89], [8.33, 3.31, 10.7], [8.31, 4.44, 2.24], [3.17, 4.2, 4.83]]}}, "density": {"method": "The volume that VASP's r²SCAN+rVV10 gave after the learned potential's quench.", "known_error": "It was 4% from the measured density (root mean square) in 45 oxide glasses and dense films.", "g_per_cm3": 8.16}, "thermal_conductivity": {"method": "Calculated by the harmonic theory of Allen and Feldman, in r²SCAN+rVV10 without spin, by our plane-wave PAW DFT code. That relaxed the cell's atoms again at its volume, to 0.003 eV/Å, and found its force constants by perturbation theory, at 500 eV and Γ. They were interpolated to 4×4×4 wavevectors, with the long-ranged forces of the Born charges. A mode's diffusivity sums its couplings to the others by the heat flux, and we gave that sum's delta function a Gaussian's standard deviation of 0.95 meV, which is four spacings of the lower half of the modes. The modes have Bose–Einstein statistics, and the structure is frozen at every temperature. Anharmonicity, the long free paths of sound waves, any electrons' heat and a film's interfaces are left out.", "known_error": "It usually reads low, and it failed its check on films. For about 55 bulk oxide glasses at room temperature, it gave a median 0.8 of the measured value, and 0.65 to 1.1 for eight in ten. About a quarter of those were measured as diffusivities, which we multiplied by our own heat capacities. For 19 oxide and nitride films the median was 0.8 too, but that range was 0.5 to 1.6, and it predicted the changes between one laboratory's films no better than assuming none. In–Zn and In–Ga–Zn oxides read 0.45 to 0.75, and no oxide of Hf or Zr could be checked. Other temperatures are nearly unchecked, and the cold values can be much lower still, as Si₃N₄'s was at 100 K.", "cautions": ["Some of these results are doubtful; see the notes after them."], "at_300_k_w_per_m_k": 0.599, "along_x_y_and_z_at_300_k_w_per_m_k": [0.608, 0.586, 0.602], "by_temperature_w_per_m_k": {"100 K": 0.308, "150 K": 0.418, "200 K": 0.499, "250 K": 0.557, "300 K": 0.599, "400 K": 0.651, "500 K": 0.679, "600 K": 0.697}, "notes_on_the_results": {"cautions": ["In this cell, some interpolated modes away from Γ are imaginary, and are left out."]}}, "dielectric_response": {"method": "Perturbation theory in r²SCAN+rVV10 by our DFT code, on a shifted 2×2×2 mesh, with the ions' part from the harmonic modes at Γ. One soft mode can dominate that part in a cell.", "known_error": "These weren't themselves checked against measurements. In 356 oxide cells both constants were a median 2% above those of a method in VASP, whose static constant erred by about 25% against measured oxides. That one was 1.6 to 1.8 times too high for five of nine films with much La or Zr, and only 0.4 to 0.6 of the four highest measured constants, those of Nb₂O₅, SrTa₂O₆, LaLuO₃ and a bismuth borate.", "electronic_dielectric_constant": 4.73, "static_dielectric_constant": 35.7, "mean_born_charges_e": {"Bi": 4.4, "Ge": 3.72, "O": -2.57, "Ta": 6.11}}, "run_times": ["r²SCAN+rVV10 relaxation, perturbation theory with a field and Allen–Feldman sums in our DFT code (103 atoms): 837 s on 16 vCPUs (AMD EPYC)."]}